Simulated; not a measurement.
{"series": "Monolayers with O on the site of an atom", "what_changes": "the host", "about": "These values are gathered from the members' own records, and the series may have further members that aren't given here. A pair of members is compared in the methods that have both. The methods disagree on it if two put it in opposite orders, each by more than any stated margin, and it's otherwise too close to tell if one is within that margin. Signs are counted likewise. A percentage is null where the mean size is within the margin. Agreement between methods doesn't show that they're right.", "quantities": [{"quantity": "the neutral defect's formation energy, with every element from its own phase, in eV", "methods_and_checks": ["Plane-wave DFT, of single defects or pairs in free-standing monolayers, in cells of 72 to 252 sites at Γ, with no spin–orbit coupling. Each charge's lowest shape and spin was searched for, and charged cells are corrected to a lone defect. HSE06, r²SCAN+rVV10 and rev-vdW-DF2 are relaxed on their own lattices. The screened hybrid, whose exact exchange follows the sheet's screening, is a single point on HSE06's structure. X_Y is X on a site of Y, v a vacancy, ad an adatom and i an interstitial. The levels missed their lab check, by about 15% of the gap against 12 that were measured on substrates, and ordered those no better than chance. HSE06's type of doping was right in 24 of 26 cases. No formation energy was checked against a measurement."], "members": [{"member": "O_P in phosphorene", "HSE06": -0.58, "r²SCAN+rVV10": -0.82, "rev-vdW-DF2": -0.89}, {"member": "O_As in arsenene", "note": "The defect overlaps its images, so this value depends on the cell's size. In r²SCAN+rVV10 it moves by +0.15 eV from Γ to the zone's boundary.", "HSE06": -0.06, "r²SCAN+rVV10": -0.34, "rev-vdW-DF2": -0.47}, {"member": "O_Sb in antimonene", "note": "The defect overlaps its images, so this value depends on the cell's size. In r²SCAN+rVV10 it moves by +0.12 eV from Γ to the zone's boundary.", "HSE06": -0.27, "r²SCAN+rVV10": -0.63, "rev-vdW-DF2": -0.71}], "agreement": {"margin": 0.1, "all methods": {"on_each_member's_sign": {"agree": 2, "disagree": 0, "too_close_to_tell": 1}, "on_each_pair's_order": {"agree": 3, "disagree": 0}}, "r²SCAN+rVV10 against HSE06": {"on_each_member's_sign": {"agree": 2, "disagree": 0, "too_close_to_tell": 1}, "on_each_pair's_order": {"agree": 3, "disagree": 0}, "mean_difference": -0.293, "mean_absolute_difference_as_percent_of_the_mean_size": 96.7, "mean_absolute_difference_in_changes_between_members_as_percent_of_their_mean_size": 23.1}, "rev-vdW-DF2 against HSE06": {"on_each_member's_sign": {"agree": 2, "disagree": 0, "too_close_to_tell": 1}, "on_each_pair's_order": {"agree": 3, "disagree": 0}, "mean_difference": -0.387, "mean_absolute_difference_as_percent_of_the_mean_size": 127.5, "mean_absolute_difference_in_changes_between_members_as_percent_of_their_mean_size": 25.0}}}, {"quantity": "the (+1/0) level, in eV above the middle of each method's own gap", "methods_and_checks": ["Plane-wave DFT, of single defects or pairs in free-standing monolayers, in cells of 72 to 252 sites at Γ, with no spin–orbit coupling. Each charge's lowest shape and spin was searched for, and charged cells are corrected to a lone defect. HSE06, r²SCAN+rVV10 and rev-vdW-DF2 are relaxed on their own lattices. The screened hybrid, whose exact exchange follows the sheet's screening, is a single point on HSE06's structure. X_Y is X on a site of Y, v a vacancy, ad an adatom and i an interstitial. The levels missed their lab check, by about 15% of the gap against 12 that were measured on substrates, and ordered those no better than chance. HSE06's type of doping was right in 24 of 26 cases. No formation energy was checked against a measurement."], "members": [{"member": "O_P in phosphorene", "note": "HSE06's gap is 1.60 eV.", "HSE06": -0.78, "screened hybrid": -0.85, "r²SCAN+rVV10": -0.79, "rev-vdW-DF2": -0.63}, {"member": "O_As in arsenene", "note": "HSE06's gap is 2.27 eV.", "HSE06": -1.08, "screened hybrid": -1.16, "r²SCAN+rVV10": -1.09, "rev-vdW-DF2": -0.88}, {"member": "O_Sb in antimonene", "note": "HSE06's gap is 1.80 eV.", "HSE06": -0.89, "screened hybrid": -0.95, "r²SCAN+rVV10": -0.89, "rev-vdW-DF2": -0.71}], "agreement": {"margin": 0.1, "all methods": {"on_each_member's_sign": {"agree": 3, "disagree": 0}, "on_each_pair's_order": {"agree": 2, "disagree": 0, "too_close_to_tell": 1}}, "screened hybrid against HSE06": {"on_each_member's_sign": {"agree": 3, "disagree": 0}, "on_each_pair's_order": {"agree": 2, "disagree": 0, "too_close_to_tell": 1}, "mean_difference": -0.07, "mean_absolute_difference_as_percent_of_the_mean_size": 7.6, "mean_absolute_difference_in_changes_between_members_as_percent_of_their_mean_size": 6.7}, "r²SCAN+rVV10 against HSE06": {"on_each_member's_sign": {"agree": 3, "disagree": 0}, "on_each_pair's_order": {"agree": 2, "disagree": 0, "too_close_to_tell": 1}, "mean_difference": -0.00667, "mean_absolute_difference_as_percent_of_the_mean_size": 0.7, "mean_absolute_difference_in_changes_between_members_as_percent_of_their_mean_size": 3.3}, "rev-vdW-DF2 against HSE06": {"on_each_member's_sign": {"agree": 3, "disagree": 0}, "on_each_pair's_order": {"agree": 2, "disagree": 0, "too_close_to_tell": 1}, "mean_difference": 0.177, "mean_absolute_difference_as_percent_of_the_mean_size": 19.3, "mean_absolute_difference_in_changes_between_members_as_percent_of_their_mean_size": 16.7}}}, {"quantity": "the (0/-1) level, in eV above the middle of each method's own gap", "methods_and_checks": ["Plane-wave DFT, of single defects or pairs in free-standing monolayers, in cells of 72 to 252 sites at Γ, with no spin–orbit coupling. Each charge's lowest shape and spin was searched for, and charged cells are corrected to a lone defect. HSE06, r²SCAN+rVV10 and rev-vdW-DF2 are relaxed on their own lattices. The screened hybrid, whose exact exchange follows the sheet's screening, is a single point on HSE06's structure. X_Y is X on a site of Y, v a vacancy, ad an adatom and i an interstitial. The levels missed their lab check, by about 15% of the gap against 12 that were measured on substrates, and ordered those no better than chance. HSE06's type of doping was right in 24 of 26 cases. No formation energy was checked against a measurement."], "members": [{"member": "O_P in phosphorene", "note": "HSE06's gap is 1.60 eV.", "HSE06": 0.29, "screened hybrid": 0.31, "r²SCAN+rVV10": 0.28, "rev-vdW-DF2": 0.28}, {"member": "O_As in arsenene", "note": "HSE06's gap is 2.27 eV.", "HSE06": 0.65, "screened hybrid": 0.66, "r²SCAN+rVV10": 0.58, "rev-vdW-DF2": 0.47}, {"member": "O_Sb in antimonene", "note": "HSE06's gap is 1.80 eV.", "HSE06": 0.45, "screened hybrid": 0.46, "r²SCAN+rVV10": 0.38, "rev-vdW-DF2": 0.3}], "agreement": {"margin": 0.1, "all methods": {"on_each_member's_sign": {"agree": 3, "disagree": 0}, "on_each_pair's_order": {"agree": 2, "disagree": 0, "too_close_to_tell": 1}}, "screened hybrid against HSE06": {"on_each_member's_sign": {"agree": 3, "disagree": 0}, "on_each_pair's_order": {"agree": 3, "disagree": 0}, "mean_difference": 0.0133, "mean_absolute_difference_as_percent_of_the_mean_size": 2.9, "mean_absolute_difference_in_changes_between_members_as_percent_of_their_mean_size": 2.8}, "r²SCAN+rVV10 against HSE06": {"on_each_member's_sign": {"agree": 3, "disagree": 0}, "on_each_pair's_order": {"agree": 2, "disagree": 0, "too_close_to_tell": 1}, "mean_difference": -0.05, "mean_absolute_difference_as_percent_of_the_mean_size": 10.8, "mean_absolute_difference_in_changes_between_members_as_percent_of_their_mean_size": 16.7}, "rev-vdW-DF2 against HSE06": {"on_each_member's_sign": {"agree": 3, "disagree": 0}, "on_each_pair's_order": {"agree": 2, "disagree": 0, "too_close_to_tell": 1}, "mean_difference": -0.113, "mean_absolute_difference_as_percent_of_the_mean_size": 24.5, "mean_absolute_difference_in_changes_between_members_as_percent_of_their_mean_size": 47.2}}}]}